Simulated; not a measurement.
{"formula": "BaAg2SnGe", "space_group": "P4/nmm", "property": "plasma frequency and Fermi velocity", "method": {"name": "r²SCAN", "program": "The DFT code and BoltzTraP2 26.3.1", "known_error": "In our tests on 28 metals, its plasma frequencies missed the measured ones by 13% in the median and were mostly too high, most of all in the magnets Fe and FeSn, at 1.7 and 2.6 times the measured."}, "notes": ["BoltzTraP2 interpolated the bands from 544 irreducible k-points. The sums over the Fermi surface are at 300 K, without spin–orbit coupling. The plasma frequency is Drude's, unscreened. All electrons are taken to have one mean free path λ, which isn't calculated. Correlations that make electrons heavier are left out."], "structure": {"origin_choice": 2, "cell": {"a": 4.661, "c": 11.411}, "sites": [["Ba", "2c", 0.25, 0.25, 0.2334], ["Ag", "2a", 0.75, 0.25, 0], ["Ag", "2c", 0.25, 0.25, 0.6491], ["Sn", "2b", 0.75, 0.25, 0.5], ["Ge", "2c", 0.25, 0.25, 0.8805]], "relaxed_in": "r²SCAN", "starting_structure": "a calculated one from the Open Quantum Materials Database"}, "values": {"plasma_frequency_eV": 4.85, "rms_fermi_velocity_1e5_m_per_s": 7.13, "resistivity_times_mean_free_path_1e-16_ohm_m2": 15.4, "lowest_plasma_frequency_eV": 3.94, "highest_plasma_frequency_eV": 5.24, "resistivity_times_mean_free_path_along_best_axis_1e-16_ohm_m2": 13.1, "resistivity_times_mean_free_path_along_worst_axis_1e-16_ohm_m2": 23.3}, "ground_state": {"method": "r²SCAN", "program": "dft", "energy_above_hull_meV_per_atom": 51, "magnetic_order": "none"}, "notes_on_the_results": {"notes": ["The plasma frequency is 5.24 eV in the ab plane and 3.94 along c, with a root mean square of 4.85. On their own k-mesh, these sums have 0.44 states per eV and atom at the Fermi level.", "The resistivity times λ is 13.1 × 10⁻¹⁶ Ω m² in the ab plane and 23.3 along c, with a harmonic mean of 15.4."]}, "run_times": {"this_property": ["r²SCAN single point with band energies (10 atoms, 196 k-points, bands at 40 k-points): 34 s on 4 vCPUs (Intel Xeon).", "r²SCAN single point with band energies, 6 runs (10 atoms, 196 k-points): from 7 s (bands at 92 k-points) to 35 s (bands at 320 k-points) on 16 vCPUs, summing to 2.1 min.", "BoltzTraP2, band interpolation and Boltzmann transport, 4 runs (10 atoms): from 4 s (5 bands, 40 irreducible k-points) to 7 s (6 bands, 544 irreducible k-points) on 4 vCPUs (Intel Xeon), summing to 22 s.", "Together these used 37 vCPU-minutes."]}}